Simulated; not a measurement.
{"formula": "ScMg2In", "space_group": "Cmcm", "property": "relaxed structure and formation energy", "method": {"name": "r²SCAN", "program": "dft", "known_error": "On alloys and other crystals with few anions or none in our tests, it missed measured formation enthalpies by 0.05 eV per atom and volumes by 1.5% on average. Its competing phases and elements may have used any of our builds. Put on one zero, their energies agreed within 0.13 meV per atom in nine of ten, but about one magnetic run in fifty ended in another state."}, "notes": ["A learned potential took the relaxation's first steps, and DFT finished it. No distortion of lower symmetry was looked for, except any that an order of spins or orbitals brings, so the crystal may be unstable against one.", "The hull is built from a list of measured and predicted phases of these elements, in the same method. Most of those were relaxed by a learned potential and then loosely by DFT, which in a few left the potential's cell as it was.", "In our tests the cohesive energies of 22 transition metals missed by 0.4 eV per atom on average, and a compound carries its elements' errors in proportion.", "The states at the Fermi level are averaged over about 0.1 eV.", "The formation energy is relative to hcp Sc (ferromagnetic in r²SCAN, unlike the real metal; the moments lower that metal by about 40 meV per Sc atom), hcp Mg and tetragonal In."], "structure": {"cell": {"a": 6.203, "b": 11.31, "c": 4.985}, "sites": [["Sc", "4c", 0, 0.1765, 0.25], ["Mg", "8g", 0.2464, 0.9239, 0.25], ["In", "4c", 0, 0.6689, 0.25]], "relaxed_in": "r²SCAN", "before_relaxation": {"source": "a calculated one from the Open Quantum Materials Database", "space_group": "Cmcm", "cell": {"a": 6.23, "b": 11.273, "c": 5.018}, "sites": [["Sc", "4c", 0, 0.1753, 0.25], ["Mg", "8g", 0.2463, 0.9238, 0.25], ["In", "4c", 0, 0.6705, 0.25]]}}, "values": {"formation_energy_eV_per_atom": -0.293, "energy_above_hull_meV_per_atom": 8, "cohesive_energy_eV_per_atom": 2.76, "band_gap_eV": 0.0, "states_at_fermi_level_per_eV_per_atom": 0.44, "unenhanced_sommerfeld_coefficient_mJ_per_K2_per_mol_of_atoms": 1.03, "density_g_per_cm3": 3.96, "volume_Å3_per_atom": 21.86, "magnetic_order": "none", "dimensions_of_bonding": 3, "is_polar": false, "nearest_neighbours_Å": {"Mg–Mg": 3.03, "Sc–In": 3.05}, "neighbours": {"Sc": "4 In (2 at 3.05 and 2 at 3.10 Å) and 8 Mg (4 at 3.14, 2 at 3.21 and 2 at 3.24 Å) [anticuboctahedron]", "Mg": "4 Mg (2 at 3.03, 1 at 3.06 and 1 at 3.15 Å), 4 In (2 at 3.13, 1 at 3.19 and 1 at 3.26 Å) and 4 Sc (2 at 3.14, 1 at 3.21 and 1 at 3.24 Å) [anticuboctahedron]", "In": "4 Sc (2 at 3.05 and 2 at 3.10 Å) and 8 Mg (4 at 3.13, 2 at 3.19 and 2 at 3.26 Å) [anticuboctahedron]"}, "lowest_mixture_of_other_formulas": [{"formula": "ScMgIn", "space_group": "P6_3/mmc", "share_of_atoms": 0.75, "formation_energy_eV_per_atom": -0.382, "structure_is_from": "Alexandria"}, {"formula": "Mg", "share_of_atoms": 0.25}], "energy_above_that_mixture_meV_per_atom": -7}, "notes_on_the_results": {"notes": ["The crystal lies 8 meV per atom above another structure of this formula, one from Alexandria in space group P4/mmm. That structure has a formation energy of −0.302 eV per atom and 22.0 Å³ per atom, and is listed with 4 atoms in its primitive cell. On its own mesh of k-points, that structure's gap is zero in r²SCAN.", "No lower state came from starting with parallel or opposed spins."]}, "run_times": {"relaxation_and_ground_state": ["The learned potential PET-MAD, first guess at the structure, which DFT may not use (8 atoms): 11 s on 4 vCPUs (AMD EPYC).", "r²SCAN single point, 8 runs (8 atoms): from 7 s (48 k-points, spin-polarised) to 19 s (192 k-points, spin-polarised, light settings) on 4 vCPUs (AMD EPYC), summing to 1.7 min.", "r²SCAN single point, 4 runs (16 atoms, spin-polarised, light settings): from 8 s (96 k-points) to 14 s (126 k-points) on 16 vCPUs (AMD EPYC), summing to 45 s.", "r²SCAN relaxation (8 atoms, 252 k-points, 5 steps): 9 s on 16 vCPUs (AMD EPYC).", "r²SCAN single point with band energies (8 atoms, 280 k-points, bands at 220 k-points): 9 s on 16 vCPUs (AMD EPYC).", "Together these used 24 vCPU-minutes."]}}